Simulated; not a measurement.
{"formula": "TiO2", "space_group": "I4_1/amd", "property": "a dopant's or impurity's charge states, levels and formation energy", "of": {"defect": "interstitial Mo"}, "series": ["Guests between the atoms in TiO2 (I4_1/amd)", "Mo between the atoms in different crystals"], "results": {"r²SCAN": {"method": {"name": "r²SCAN supercell at one k-point, searched from several starting structures in PBEsol, with more supplied afterwards, corrected for its size, and set against HSE06's band edges, with the energies of the states that are stable or nearly so from a larger supercell of 144 atoms", "program": "VASP 6.6.1 for the supercells and the alignment of the band edges, and our DFT code for the host's permittivities, gap in HSE06 and competing phases, with our own scripts for the search, the relaxations and the size correction", "known_error": "As it's run here, against 10 measured levels of interstitials (all in Si or Ge), this method was 0.08 eV off on average, or 7% of the gap (18% at worst), where guessing mid-gap is 27% off. Any that it didn't find in the gap (2) count as at its edge. That passed our mark. As it's run here, against 33 measured levels of 4d and 5d metals on a site (21 in Si or Ge), this method was 0.18 eV off on average, or 14% of the gap (35% at worst), and mostly too high, where guessing mid-gap is 26% off. Any that it didn't find in the gap (5) count as at its edge. That passed our mark. The tests of the method as it's run here weren't blind: the calculation, and our rules for which values count, were refined after results on those cases had been seen, though nothing was fitted to them. Formation energies were checked only for 8 interstitial 3d metals in Si, and were 0.43 eV (16%) from measured ones on average, and mostly too low.", "formation_energies": "They are VASP's, all lowered by 0.39 eV, which is our DFT code's difference from it on single points at a charge of +6, each with its own elements. That is because VASP's PAW files here are lighter. At a charge of +2 the shifted energy still lies about 0.19 eV below our DFT code's. The codes' difference can change with the guest's valence and bonds, so at another charge most of that shift may not apply."}, "values": {"host_band_gap_in_HSE06_eV": 3.63, "stable_charges": [6, 5, 4, 2], "further_charges_may_be_stable": true, "transition_levels": [{"charges": "+6/+5", "above_valence_band_eV": 2.38, "below_conduction_band_eV": 1.25}, {"charges": "+5/+4", "above_valence_band_eV": 2.65, "below_conduction_band_eV": 0.98}, {"charges": "+4/+2", "above_valence_band_eV": 3.23, "below_conduction_band_eV": 0.4}], "formation_energy_with_fermi_level_at_valence_band_top_eV": {"+6": -16.12, "+5": -13.75, "+4": -11.09, "+3": -7.63, "+2": -4.63}, "formation_energy_with_fermi_level_in_mid_gap_eV": -5.23, "growth_for_these_energies": {"favours_the_defect": "most", "chemical_potentials_from_elements_at_0_K_eV": {"Mo": 0.0}, "in_equilibrium_with": ["elemental Mo"]}, "unpaired_electrons": {"+6": 0, "+5": 1, "+4": 0, "+2": null}, "capture_of_a_carrier": {"charge_before": 5, "captures": "hole", "zero_phonon_line_eV": 2.38, "relaxation_energy_eV": 1.05, "mean_phonon_energy_meV": null, "huang_rhys_factor": null, "classical_barrier_to_nonradiative_capture_eV": null, "emission_peak_if_radiative_eV": 1.33, "emission_width_at_300_K_eV": null}}, "bader_charges": {"method": "Bader's partition of r²SCAN's density in our DFT code, on VASP's structures and spins, in units of e. They are usually much smaller than formal charges.", "by_the_cell's_charge": {"+6": {"guest": 2.92, "nearest_neighbours": [{"element": "O", "count": 6, "mean_charge": -1.11, "in_the_perfect_crystal": -1.19}]}, "+5": {"guest": 2.68, "nearest_neighbours": [{"element": "O", "count": 6, "mean_charge": -1.15, "in_the_perfect_crystal": -1.19}]}, "+4": {"guest": 2.47, "nearest_neighbours": [{"element": "O", "count": 6, "mean_charge": -1.16, "in_the_perfect_crystal": -1.19}]}, "+2": {"guest": 1.79, "nearest_neighbours": [{"element": "O", "count": 5, "mean_charge": -1.22, "in_the_perfect_crystal": -1.19}]}}}, "second_code": {"method": "Our DFT code repeated the stable states in r²SCAN as single points on VASP's structures and spins, with its own PAW files and its own energies of the elements. It then searched each for a lower electronic state, with the spin free and the atoms held. The structures, the band edges, any change in a larger supercell and any hydrogen-like estimate are taken from the first calculation, so those aren't checked.", "levels_above_valence_band": {"(+6/+5)": {"VASP_eV": 2.38, "dft_eV": 2.41, "difference_as_percent_of_the_gap": 0.9}, "(+5/+4)": {"VASP_eV": 2.65, "dft_eV": 2.74, "difference_as_percent_of_the_gap": 2.3}, "(+4/+2)": {"VASP_eV": 3.23, "dft_eV": 3.27, "difference_as_percent_of_the_gap": 1.0}}, "formation_energy_from_the_elements_in_mid_gap": {"VASP_eV": -4.84, "dft_eV": -5.23, "difference_as_percent": -7.9}, "search_by_charge": {"+6": "It found no state more than 0.05 eV lower.", "+5": "It found no state more than 0.05 eV lower.", "+4": "It found no state more than 0.05 eV lower.", "+2": "It found no state more than 0.05 eV lower."}}, "g0w0": {"method": "Our DFT code ran G₀W₀ from r²SCAN, without spin–orbit coupling, on the host's own cell, with a k-mesh of 4×4×4, and on the defect's closed shells, with the supercell's 72 sites and one k-point. A closed shell's quasiparticle gives the level with the atoms held, and our own code corrects that for the cell's size, taking its charge as a point. VASP's energy of the relaxation that follows is added where an electron leaves, and subtracted where one arrives. A level that takes several electrons at once is the mean of its steps. These levels weren't converged in the cell's size or checked against measurements, and a d or f level can depend strongly on the functional from which G₀W₀ starts.", "host's_gap_eV": 3.52, "levels": {"(+6/+5)": {"r²SCAN's_level_as_percent_of_HSE06's_gap": 65, "G₀W₀'s_level_above_its_valence_band_eV": 2.31, "as_percent_of_its_gap": 66, "steps": [{"from_charge": 6, "to_charge": 5, "G₀W₀'s_level_with_the_atoms_held_eV": 3.19, "r²SCAN's_relaxation_energy_in_the_first_supercell_eV": 0.55, "change_in_a_larger_supercell_eV": -0.33}]}, "(+5/+4)": {"r²SCAN's_level_as_percent_of_HSE06's_gap": 73, "G₀W₀'s_level_above_its_valence_band_eV": 2.46, "as_percent_of_its_gap": 70, "steps": [{"from_charge": 4, "to_charge": 5, "G₀W₀'s_level_with_the_atoms_held_eV": 1.61, "r²SCAN's_relaxation_energy_in_the_first_supercell_eV": 0.99, "change_in_a_larger_supercell_eV": -0.14}]}, "(+4/+2)": {"r²SCAN's_level_as_percent_of_HSE06's_gap": 89, "G₀W₀'s_level_above_its_valence_band_eV": 3.17, "as_percent_of_its_gap": 90, "steps": [{"from_charge": 4, "to_charge": 3, "G₀W₀'s_level_with_the_atoms_held_eV": 3.47, "r²SCAN's_relaxation_energy_in_the_first_supercell_eV": 0.04, "change_in_a_larger_supercell_eV": 0.06, "doubt": "The guest has a host atom's site at a charge of +4 but not at +3, so this relaxation energy includes that rearrangement."}, {"from_charge": 2, "to_charge": 3, "G₀W₀'s_level_with_the_atoms_held_eV": 2.11, "change_in_a_larger_supercell_eV": -0.06}]}}}}, "HSE06": {"method": {"name": "HSE06 supercell at one k-point, with the atoms relaxed from where r²SCAN left them after a search in PBEsol, and also from where the other hybrid did, and from the structures that were supplied afterwards, and corrected for its size, with r²SCAN's changes of energy in a larger supercell of 144 atoms", "program": "Our DFT code, after the semilocal runs in VASP 6.6.1, with our own scripts for the search, the relaxations and the size correction", "known_error": "As it's run here, against 9 measured levels of interstitials (all in Si or Ge), this method was 0.13 eV off on average, or 12% of the gap (28% at worst), where guessing mid-gap is 26% off. Any that it didn't find in the gap (2) count as at its edge. That missed our pass mark, since it lacked over a fifth of the levels. It gave no value for 1 more. As it's run here, against 33 measured levels of 4d and 5d metals on a site (21 in Si or Ge), this method was 0.12 eV off on average, or 10% of the gap (32% at worst), and mostly too high, where guessing mid-gap is 26% off. Any that it didn't find in the gap (6) count as at its edge. That passed our mark. The tests of the method as it's run here weren't blind: the calculation, and our rules for which values count, were refined after results on those cases had been seen, though nothing was fitted to them."}, "values": {"host_band_gap_eV": 3.67, "stable_charges": null, "transition_levels": [{"charges": "+6/+5", "above_valence_band_eV": 2.23, "below_conduction_band_eV": 1.44}, {"charges": "+5/+4", "above_valence_band_eV": 2.98, "below_conduction_band_eV": 0.69}, {"charges": "+4/+2", "above_valence_band_eV": 3.39, "below_conduction_band_eV": 0.29}, {"charges": "+2/+1", "above_valence_band_eV": null, "below_conduction_band_eV": null}, {"charges": "+1/0", "above_valence_band_eV": null, "below_conduction_band_eV": null}], "capture_of_a_carrier": {"charge_before": 5, "captures": "hole", "zero_phonon_line_eV": 2.23, "relaxation_energy_eV": 1.03, "mean_phonon_energy_meV": null, "huang_rhys_factor": null, "classical_barrier_to_nonradiative_capture_eV": null, "emission_peak_if_radiative_eV": 1.2, "emission_width_at_300_K_eV": null}}}, "DD-RSH-CAM": {"method": {"name": "DD-RSH-CAM supercell at one k-point, with the atoms relaxed from where r²SCAN left them after a search in PBEsol, and from the structures that were supplied afterwards, and corrected for its size, with r²SCAN's changes of energy in a larger supercell of 144 atoms", "program": "Our DFT code, after the semilocal runs in VASP 6.6.1, with our own scripts for the search, the relaxations and the size correction", "known_error": "As it's run here, against 9 measured levels of interstitials (all in Si or Ge), this method was 0.23 eV off on average, or 20% of the gap (54% at worst), and mostly too high, where guessing mid-gap is 26% off. Any that it didn't find in the gap (2) count as at its edge. That missed our pass mark, since it lacked over a fifth of the levels. It gave no value for 1 more. As it's run here, against 31 measured levels of 4d and 5d metals on a site (21 in Si or Ge), this method was 0.17 eV off on average, or 13% of the gap (32% at worst), and mostly too high, where guessing mid-gap is 25% off. Any that it didn't find in the gap (6) count as at its edge. That passed our mark. It gave no value for 2 more. The tests of the method as it's run here weren't blind: the calculation, and our rules for which values count, were refined after results on those cases had been seen, though nothing was fitted to them."}, "values": {"host_band_gap_eV": 4.66, "stable_charges": null, "transition_levels": [{"charges": "+6/+5", "above_valence_band_eV": 2.56, "below_conduction_band_eV": 2.1}, {"charges": "+5/+4", "above_valence_band_eV": 3.57, "below_conduction_band_eV": 1.09}, {"charges": "+4/+2", "above_valence_band_eV": 3.79, "below_conduction_band_eV": 0.87}, {"charges": "+2/+1", "above_valence_band_eV": null, "below_conduction_band_eV": null}, {"charges": "+1/0", "above_valence_band_eV": null, "below_conduction_band_eV": null}], "capture_of_a_carrier": {"charge_before": 5, "captures": "hole", "zero_phonon_line_eV": 2.56, "relaxation_energy_eV": 1.15, "mean_phonon_energy_meV": null, "huang_rhys_factor": null, "classical_barrier_to_nonradiative_capture_eV": null, "emission_peak_if_radiative_eV": 1.42, "emission_width_at_300_K_eV": null}}}}, "formation_energy_from_the_elements_in_mid_gap": {"about": "The guest comes from its element at 0 K, and any atom that it replaces returns to its own, so no compound limits their chemical potentials. The Fermi level is in the middle of HSE06's gap, and each method has its own lowest charge there. The elements have r²SCAN's structures and magnetic orders in each method, but for weak moments and moves worth under 0.05 eV, and any change that r²SCAN found in a larger supercell is added in each. Unless it's noted otherwise, the r²SCAN and rev-vdW-DF2 values are VASP's, shifted by our DFT code's difference from it on single points in r²SCAN. The HSE06 value comes from the same code and supercells as its levels, with no dispersion forces. The rev-vdW-DF2 value comes from single points in VASP on r²SCAN's structures and spins, at each charge within 0.5 eV of the lowest in r²SCAN. HSE06's and rev-vdW-DF2's formation energies haven't been checked against measurements. The shift of VASP's values is 0.39 eV downwards.", "r²SCAN": {"program": "VASP, shifted towards our DFT code", "charge": 6, "energy_eV": -5.23}, "HSE06": {"no_value": "It isn't settled in this method."}, "rev-vdW-DF2": {"program": "VASP, shifted towards our DFT code", "charge": 6, "energy_eV": -4.88}, "agreement": {"on_the_sign": "they agree", "spread_eV": 0.35, "spread_as_percent_of_the_mean_size": 7}}, "explaining_quantities": {"about": "These are for the first supercell, and the charges that came out stable, except those whose energy is only an estimate. Each functional relaxes from the last one's structure, and stops once it's predicted to gain under 8 meV more (16 in r²SCAN, after its first step), so distances may be a few hundredths of an Å off its own minimum, or still the last one's. One k-point can split bonds that should be equal, by as much as 6% for a soft centre in a narrow gap, and so a splitting of that size doesn't show a real distortion. A guest's move off its site may be false too. Orbitals are Kohn–Sham ones at the supercell's one k-point, which misses the band edges, and count from that functional's own valence-band top with no correction for the cell's charge, so they aren't transition levels. The nearest atoms needn't all be bonded.", "host_band_edges_on_r²SCAN's_structure_with_the_mean_potentials_aligned": {"r²SCAN": {"valence_band_top_eV": 0.0, "conduction_band_bottom_eV": 2.51}, "HSE06": {"valence_band_top_eV": -0.63, "conduction_band_bottom_eV": 3.0}}, "host_static_permittivity_in_r²SCAN_principal_values": [27.2, 58.1, 58.1], "r²SCAN": {"moments_and_shares": "within VASP's atomic spheres", "by_charge": {"+6": {"nearest_atoms_Å": {"O": [1.77, 1.77, 1.9, 1.9, 2.08, 2.13]}, "largest_move_of_a_host_atom_Å": 2.72, "the_cell's_moment_μB": 0, "highest_filled_orbital": {"eV": -0.05, "percent_on_the_guest": 0}, "lowest_empty_orbital": {"eV": 2.68, "percent_on_the_guest": 48}}, "+5": {"no_atom_moved_in_this_functional": true, "nearest_atoms_Å": {"O": [1.85, 1.88, 1.9, 1.9, 2.04, 2.19]}, "largest_move_of_a_host_atom_Å": 2.68, "the_cell's_moment_μB": 1, "moment_on_the_guest_μB": 0.69, "highest_filled_orbital": {"eV": 1.68, "percent_on_the_guest": 58}, "lowest_empty_orbital": {"eV": 2.71, "percent_on_the_guest": 38}}, "+4": {"nearest_atoms_Å": {"O": [1.87, 1.89, 1.94, 1.96, 2.0, 2.19]}, "largest_move_of_a_host_atom_Å": 2.53, "the_cell's_moment_μB": 0, "highest_filled_orbital": {"eV": 1.93, "percent_on_the_guest": 48}, "lowest_empty_orbital": {"eV": 2.83, "percent_on_the_guest": 20}}, "+2": {"is_settled": false, "nearest_atoms_Å": {"O": [1.95, 1.95, 1.98, 2.12, 2.13]}, "largest_move_of_a_host_atom_Å": 0.26, "the_cell's_moment_μB": 0, "highest_filled_orbital": {"eV": 2.03, "percent_on_the_guest": 47}, "lowest_empty_orbital": {"eV": 2.96, "percent_on_the_guest": 2}}}}, "HSE06": {"moments_and_shares": "Hirshfeld's and Voronoi's, in our DFT code", "by_charge": {"+6": {"is_settled": false, "nearest_atoms_Å": {"O": [1.76, 1.76, 1.89, 1.89, 2.08, 2.13]}, "largest_move_of_a_host_atom_Å": 2.72, "the_cell's_moment_μB": 0, "highest_filled_orbital": {"eV": -0.07, "percent_on_the_guest": 0}, "lowest_empty_orbital": {"eV": 3.84, "percent_on_the_guest": 41}}, "+5": {"is_settled": false, "nearest_atoms_Å": {"O": [1.83, 1.89, 1.9, 1.9, 2.05, 2.18]}, "largest_move_of_a_host_atom_Å": 2.72, "the_cell's_moment_μB": 1, "moment_on_the_guest_μB": 0.73, "highest_filled_orbital": {"eV": 1.7, "percent_on_the_guest": 55}, "lowest_empty_orbital": {"eV": 3.94, "percent_on_the_guest": 30}}, "+4": {"is_settled": false, "nearest_atoms_Å": {"O": [1.86, 1.9, 1.94, 1.98, 2.0, 2.18]}, "largest_move_of_a_host_atom_Å": 2.53, "the_cell's_moment_μB": 0, "highest_filled_orbital": {"eV": 2.09, "percent_on_the_guest": 44}, "lowest_empty_orbital": {"eV": 4.02, "percent_on_the_guest": 16}}, "+2": {"is_settled": false, "nearest_atoms_Å": {"O": [1.95, 1.96, 1.97, 2.11, 2.11]}, "largest_move_of_a_host_atom_Å": 0.27, "the_cell's_moment_μB": 0, "highest_filled_orbital": {"eV": 2.45, "percent_on_the_guest": 43}, "lowest_empty_orbital": {"eV": 4.17, "percent_on_the_guest": 1}}}}, "DD-RSH-CAM": {"moments_and_shares": "Hirshfeld's and Voronoi's, in our DFT code", "by_charge": {"+6": {"is_settled": false, "nearest_atoms_Å": {"O": [1.75, 1.75, 1.87, 1.88, 2.09, 2.14]}, "largest_move_of_a_host_atom_Å": 2.72, "the_cell's_moment_μB": 0, "highest_filled_orbital": {"eV": -0.06, "percent_on_the_guest": 0}, "lowest_empty_orbital": {"eV": 4.63, "percent_on_the_guest": 47}}, "+5": {"is_settled": false, "nearest_atoms_Å": {"O": [1.83, 1.89, 1.89, 1.9, 2.04, 2.18]}, "largest_move_of_a_host_atom_Å": 2.75, "the_cell's_moment_μB": 1, "moment_on_the_guest_μB": 0.78, "highest_filled_orbital": {"eV": 1.57, "percent_on_the_guest": 56}, "lowest_empty_orbital": {"eV": 4.77, "percent_on_the_guest": 38}}, "+4": {"is_settled": false, "nearest_atoms_Å": {"O": [1.85, 1.9, 1.94, 1.98, 2.01, 2.19]}, "largest_move_of_a_host_atom_Å": 2.53, "the_cell's_moment_μB": 0, "highest_filled_orbital": {"eV": 2.36, "percent_on_the_guest": 48}, "lowest_empty_orbital": {"eV": 4.98, "percent_on_the_guest": 20}}, "+2": {"is_settled": false, "nearest_atoms_Å": {"O": [2.02, 2.02, 2.12, 2.12, 2.12, 2.12]}, "largest_move_of_a_host_atom_Å": 0.22, "the_cell's_moment_μB": 2, "moment_on_the_guest_μB": 1.66, "highest_filled_orbital": {"eV": 2.77, "percent_on_the_guest": 34}, "lowest_empty_orbital": {"eV": 5.11, "percent_on_the_guest": 2}}}}}, "structure": {"host": {"relaxed_in": "r²SCAN", "relaxed_by": "our DFT code", "origin_choice": 2, "cell": {"a": 3.778, "c": 9.58}, "sites": [["Ti", "4a", 0, 0.75, 0.125], ["O", "8e", 0, 0.25, 0.0823]], "starting_structure": "a measured one from the Crystallography Open Database"}, "defect_in_r²SCAN": {"supercell_vectors_Å": [[0.0, 0.0, 9.58], [-7.555, 7.555, 0.0], [-9.444, -1.889, 4.79]], "the_16_nearest_atoms_from_the_guest_by_charge_Å": {"+6": [["O", -1.74, -0.14, 0.31], ["O", 0.25, 1.73, -0.29], ["O", 0.19, -0.17, 1.88], ["O", 0.15, -0.15, -1.89], ["O", 0.18, -2.05, -0.32], ["O", 2.08, -0.33, 0.29], ["Ti", 2.11, -2.08, -0.42], ["Ti", -1.78, -0.15, 2.48], ["Ti", 0.19, 1.8, -2.49], ["Ti", 2.14, -0.12, 2.41], ["Ti", 0.08, -2.13, -2.43], ["O", -1.64, 1.71, 2.8], ["O", -1.69, 1.66, -2.8], ["O", 2.1, -2.06, -2.25], ["Ti", -3.75, -0.22, -0.03], ["Ti", 0.27, 3.75, 0.04]], "+5": [["O", -0.05, -1.79, 0.47], ["O", 1.84, 0.04, -0.39], ["O", -0.07, 1.83, 0.5], ["O", -0.19, 0.03, -1.89], ["O", -2.04, 0.03, 0.09], ["O", -0.07, 0.02, 2.19], ["Ti", -1.98, 0.04, 1.97], ["Ti", 1.8, 0.0, -2.42], ["Ti", 0.06, -2.01, 2.53], ["Ti", 0.05, 2.05, 2.51], ["Ti", -2.05, 0.02, -2.52], ["Ti", 3.74, 0.01, 0.09], ["O", 1.73, -1.86, -2.74], ["O", 1.71, 1.9, -2.76], ["O", -1.99, -1.67, 2.75], ["Ti", -0.14, 3.81, 0.04]], "+4": [["O", -0.02, -1.81, 0.45], ["O", -0.03, 1.83, 0.46], ["O", -0.1, 0.02, -1.93], ["O", 1.91, 0.01, -0.41], ["O", -2.0, 0.02, -0.15], ["O", 0.09, 0.01, 2.19], ["Ti", -1.82, 0.02, 1.8], ["Ti", 1.86, 0.0, -2.41], ["Ti", -1.97, 0.02, -2.51], ["Ti", 0.15, -2.0, 2.51], ["Ti", 0.13, 2.03, 2.49], ["O", -1.9, -1.65, 2.7], ["O", -1.91, 1.69, 2.69], ["Ti", 3.78, 0.0, 0.05], ["O", 1.83, -1.87, -2.78], ["Ti", -0.05, 3.82, 0.0]], "+2, not settled": [["O", 1.73, -0.05, -0.9], ["O", -1.73, -0.03, -0.91], ["O", -0.01, -0.03, 1.98], ["O", 0.0, -2.1, -0.26], ["O", -0.03, 2.12, -0.25], ["Ti", -0.04, 1.93, 1.81], ["Ti", 0.02, -2.01, 1.81], ["Ti", 1.9, 1.96, -0.61], ["Ti", -1.98, 1.99, -0.62], ["Ti", -1.95, -2.06, -0.63], ["Ti", 1.97, -2.07, -0.62], ["O", 1.87, 1.86, 1.38], ["O", -1.89, -1.9, 1.36], ["O", -1.92, 1.89, 1.38], ["O", 1.9, -1.95, 1.38], ["O", -0.01, -0.06, -3.41]]}}}, "notes": {"on all the methods": ["Charges from +6 to +2 were calculated, in a supercell of 72 atoms whose images lie 9.6 Å apart. There, at one mean-value k-point, away from Γ, VASP relaxed 81 defect structures with PBEsol, and then, with r²SCAN, the best at each charge that the defect held. A relaxation stops, often at its first step in the second functional, once it is predicted to gain under 4 meV more in the first or 8 meV in the second (16 after its first step), and that gain is counted. One that runs out of steps may have up to 50 meV left. The size correction (after Kumagai and Oba) uses a static permittivity of 27 to 58 by axis. Of the structures in PBEsol, 60 began from random places, at charges of +6, +5, +4, +3 and +2. Where PBEsol left other forms near the best there, the lowest few were relaxed in r²SCAN too. That stage found no clearly lower state that is counted. Since the first supercell's size can decide between close structures, one more of them, at a charge of +6, was relaxed in r²SCAN in a larger one too. No clearly lower state came of that. After all that, three more structures were supplied, since other runs of ours suggested a lower state or a further stable charge. At +6, +5 and +4 there were three that we had reached by relaxations, at this charge or others, from a structure that a separate search of ours by DFT had found for the same defect in another supercell. Each was relaxed in r²SCAN in the first supercell and, if it was sound there, in the larger one, which decides. That lowered r²SCAN's own state by 1.39 eV at +6, 0.96 eV at +5 and 0.74 eV at +4. Each form that we had reached so was also tried in PBEsol at any nearby charge where it seemed promising, and only the best were supplied.", "But for what was supplied, only its likeliest places and some random ones were calculated, so a lower one may have been missed.", "A guest that takes a host atom's site, and leaves that atom between the others, can count as this defect too, but the search often misses such forms. The values aren't compared with those of the two as separate defects, which may cost less.", "At a charge of +6, +5 and +4 it has in effect taken one Ti's site in the first supercell, so the atom without a site is the host's.", "Only the nearest neighbours are listed, so longer bonds may be left out.", "Every value leaves out spin–orbit coupling, which in r²SCAN hardly changes the host's gap.", "The host was relaxed with its symmetry kept. On a coarser k-mesh that both codes took, VASP's gap with the supercell's PAW files differs from our DFT code's in HSE06 by −0.082 eV (−2.3%), and in DD-RSH-CAM by −0.095 eV (−2.1%). The conduction-band bottom is set by our DFT code's gap, so depths below it from VASP's cells would change by as much against VASP's own.", "DD-RSH-CAM's share of exact exchange comes from the electronic permittivity in r²SCAN, and wasn't made self-consistent. Fitted to the screening in the random-phase approximation on r²SCAN's bands, its inverse range is 1.39 Å⁻¹.", "The search can still miss a lower structure. In 91 settled defects of a random sample, twelve further random starting structures at each charge that they held lowered the least energy at some Fermi level by over 0.1 eV in 11, in r²SCAN's first supercell. The median of those falls was 0.4 eV (17% of the gap), and the largest 1.9 eV. Counting unstable charges too, 27 of 424 states fell by over 0.1 eV. This record's values include no such further random structures.", "To scale any error here, 0.1 eV is 2.8% of this crystal's gap in HSE06. The tests and other runs of ours that the methods' notes cite mostly used earlier builds of the programs."], "on r²SCAN": ["Aligned by the mean electrostatic potential, HSE06's valence-band top lies 0.63 eV below r²SCAN's, and its conduction-band bottom 0.49 eV above r²SCAN's, whose gap is 2.51 eV with the supercell's settings. Unless it is said below, a deep level stays put while those edges move, so its depth changes by that edge's shift.", "With r²SCAN, VASP also relaxed the states that are stable or nearly so in a larger supercell, of 144 atoms whose images lie 12.2 Å apart, and corrected them likewise. That changed their energies by +0.45 eV at +6, +0.12 eV at +5, −0.02 eV at +4, +0.05 eV at +3 and −0.02 eV at +2. The results include those changes, while the structures are the first cell's. Any other charge takes the change of the nearest one that was repeated. Counting from the valence-band top, the first cell alone gave (+6/+5) at 2.71 eV; (+5/+4) at 2.79 eV; (+4/+2) at 3.23 eV; (+2/+1) not settled; (+1/0) not settled. A still larger cell might move (+6/+5), (+5/+4) and the formation energy by up to as much again, either way.", "The level (+4/+2) takes more than one electron at once (negative U), and there the charge +3 lies 0.23 eV higher. It isn't known whether the defect can turn negative.", "At a charge of +4, it has 6 O at 1.87 to 2.19 Å, and one Ti atom has moved 2.5 Å away from it. At a charge of +5, with one unpaired electron and 69% of the atoms' spin on one Mo, it has 6 O at 1.85 to 2.19 Å, and one Ti atom has moved 2.7 Å away from it. At a charge of +2, it has 5 O at 1.95 to 2.13 Å. At a charge of +6, it has 6 O at 1.77 to 2.13 Å, and one Ti atom has moved 2.7 Å away from it.", "At a charge of +5 the defect can capture a hole from the valence-band top, which frees 2.38 eV. The atoms then rearrange, by 17.6 amu^½ Å in mass-weighted distance, and give 1.05 eV to phonons, so the emission peaks at 1.33 eV. That relaxation includes its change of −0.29 eV from the first supercell to the larger one in r²SCAN, since that cell changed the two charges' energies unequally. Of the first supercell's 1.34 eV, 0.58 eV is the correction for the cell's size, mostly for the ions' polarisation beyond it. The motion and its forces are only those within the cell. An atom moves by 1.5 Å or more, even to the nearest copy of the final structure. Any error in HSE06's gap passes into these energies. So this capture's relaxation may include a step from one well to another, which one pair of parabolas doesn't describe, and no phonon energy, Huang–Rhys factor, barrier or width is given. This isn't the light of a transition within Mo's own d or f shells, which wasn't calculated. The hole is taken from its band's edge, though by this method it first traps itself in this crystal, by 0.35 eV, which would lower the zero-phonon line by as much. In our tests of an earlier version of this method in GaN, emission peaks were 0.15 to 0.9 eV too low, or 4 to 26% of its gap.", "Where Mo has a partly filled d or f shell, its levels are less sure, since r²SCAN misplaces such a shell. The spin isn't settled, since in the first supercell, with two unpaired electrons the charge of +2 lies only about 0.09 eV higher than with none. At a charge of +6 the correction for the cell's size is 2.5 eV. It takes the charge as a point, and hasn't been tested here at so high a charge, so what rests on that state is less sure than usual.", "These further numbers aren't settled. With a calculated band mass of 0.63 free-electron masses, a hydrogen-like model would bind the electron at a charge of +1 by roughly 0.017 eV.", "Whether a charge more negative than +2 is stable isn't known, since that turns on an energy that this method can't give.", "These numbers aren't settled, and are only for information. With the Fermi level at the valence-band top, the formation energy came out at −1.01 eV or less at a charge of +1 and 2.61 eV or less at 0. A bound isn't a run's energy, but that of the next charge with a weakly bound carrier added.", "With the Fermi level less than 2.77 eV above the valence-band top its energy is below zero, so it would form until it had pushed the Fermi level back.", "The size correction reaches 2.5 eV in the first supercell, so the energy at a charge of +6, +5 and +4 is less sure. In such a compound of Ti, HSE06's gap may be too wide as well as too narrow, and the levels' depths err with it. The edges' error also passes into the formation energies of charged states, and of those with a shallow or localised carrier.", "The chemical potentials rest on energies at 0 K in r²SCAN, by our DFT code, of the elements, the host and any competing phases, each relaxed within its symmetry and searched for lower magnetic states in small cells. Those phases were picked from lists of known and predicted crystals by earlier calculations and learned potentials' estimates, so one may have been missed. Unmeasured cells that seem to be only the host with a little of the guest weren't counted."], "on HSE06": ["Our DFT code then relaxed the perfect cell and eleven of the defect's structures in HSE06, on the same lattice. The perfect cell's atoms moved by up to 0.01 Å, which gained 0.06 eV, and the defect's structures were given the same moves beforehand. The valence-band top and the gap of 3.67 eV are HSE06's by our DFT code for the crystal's own cell, whose atoms were relaxed likewise, but on a k-mesh and with its symmetry kept. That widened the gap by 0.04 eV.", "The study in r²SCAN has these doubts. Whether a charge more negative than +2 is stable isn't known, since that turns on an energy that this method can't give. The hybrid started only from what was supplied, and from that study's structures and what those became in the other hybrid, so a level beside a charge of +1 and 0 isn't settled here either.", "At each structure's end our DFT code searched for a lower electronic state, with the net spin free. The atoms were held in that search, so it can miss a state that is lower only once they have moved. For the states that count it found none more than 0.03 eV lower.", "At a charge of +2 the defect was also relaxed from the structure and spin that it has in DD-RSH-CAM, which gave no clearly lower state that it holds tightly. Last, this hybrid relaxed the defect straight from each supplied structure. At +6, +5 and +4 that gave the state that counts, whose gain on relaxing is from there.", "With r²SCAN, VASP also relaxed the states that are stable or nearly so in a larger supercell, of 144 atoms whose images lie 12.2 Å apart, and corrected them likewise. That changed their energies by +0.45 eV at +6, +0.12 eV at +5, −0.02 eV at +4, +0.05 eV at +3 and −0.02 eV at +2. HSE06 wasn't run in that cell, and its energies at those charges are given the same changes. A still larger cell might move a level by up to as much again, either way. Any other charge takes the change of the nearest one that was repeated.", "As the Fermi level rises through the gap, the defect's charge seems to go from +6 to +5, then +4, then +2, then +1, then 0. (+6/+5) lies 2.23 eV above the valence-band top and 1.44 eV below the conduction-band bottom. (+5/+4) lies 2.98 eV above the valence-band top and 0.69 eV below the conduction-band bottom. (+4/+2) lies 3.39 eV above the valence-band top and 0.29 eV below the conduction-band bottom. It takes more than one electron at once, but there the charge +3 lies 0.05 eV higher, so near that a negative U isn't shown. (+2/+1) isn't settled: at a charge of +1, its electron might trap itself in so polar a crystal, and no distortion that would trap it was calculated. (+1/0) isn't settled: at a charge of +1, its electron might trap itself in so polar a crystal, and no distortion that would trap it was calculated. It isn't known whether the defect can turn negative.", "Counting from the valence-band top, the study from r²SCAN's energies, in HSE06's gap of 3.63 eV on r²SCAN's structure, has (+6/+5) at 2.38 eV; (+5/+4) at 2.66 eV; (+4/+2) at 3.23 eV; (+2/+1) not settled; (+1/0) not settled. Not all of that study's levels are settled.", "At a charge of +4, it has 6 O at 1.86 to 2.18 Å, and one Ti atom has moved 2.5 Å away from it. At a charge of +5, with one unpaired electron and 72% of the atoms' spin on one Mo, it has 6 O at 1.83 to 2.18 Å, and one Ti atom has moved 2.7 Å away from it. At a charge of +6, it has 6 O at 1.76 to 2.13 Å, and one Ti atom has moved 2.7 Å away from it. At a charge of +2, it has 5 O at 1.95 to 2.11 Å.", "The defect's own relaxation in HSE06 gained 0.08 eV at +6, 0.11 eV at +5, 0.08 eV at +4, 0.05 eV at +3 and 0.04 eV at +2.", "At a charge of +5 the defect can capture a hole from the valence-band top, which frees 2.23 eV. The atoms then rearrange, by 17.9 amu^½ Å in mass-weighted distance, and give 1.03 eV to phonons, so the emission peaks at 1.20 eV. That relaxation includes its change of −0.29 eV from the first supercell to the larger one in r²SCAN, since that cell changed the two charges' energies unequally. Of the first supercell's 1.32 eV, 0.48 eV is the correction for the cell's size, mostly for the ions' polarisation beyond it. The motion and its forces are only those within the cell. An atom moves by 1.5 Å or more, even to the nearest copy of the final structure. Any error in HSE06's gap passes into these energies. So this capture's relaxation may include a step from one well to another, which one pair of parabolas doesn't describe, and no phonon energy, Huang–Rhys factor, barrier or width is given. This isn't the light of a transition within Mo's own d or f shells, which wasn't calculated. This hybrid's light, as it's calculated here, wasn't checked against measurement.", "Where Mo has a partly filled d or f shell, its levels are less sure, since its starting structures and spins come mostly from semilocal functionals, and a hybrid too can misplace such a shell. At a charge of +6 the correction for the cell's size is 0.8 eV. It takes the charge as a point, and hasn't been tested here at so high a charge, so what rests on that state is less sure than usual.", "In such a compound of Ti, HSE06's gap may be too wide as well as too narrow, and the levels' depths err with it."], "on DD-RSH-CAM": ["Our DFT code then relaxed the perfect cell and ten of the defect's structures in DD-RSH-CAM, on the same lattice. The perfect cell's atoms moved by up to 0.02 Å, which gained 0.19 eV, and the defect's structures were given the same moves beforehand. The valence-band top and the gap of 4.66 eV are DD-RSH-CAM's by our DFT code for the crystal's own cell, whose atoms were relaxed likewise, but on a k-mesh and with its symmetry kept. That widened the gap by 0.09 eV. DD-RSH-CAM's share of exact exchange falls from 100% at short range to 17% at long range, which is the inverse of the crystal's electronic permittivity, and is half way between at 0.3 Å. Where a band edge is made of d levels whose shell isn't full, DD-RSH-CAM's gap can be far too wide: by 1 to 3 eV in the monoxides from MnO to NiO (Liu et al., 2020, J. Phys.: Condens. Matter 32, 015502). In our tests it is 0.7 eV too wide in TiO₂, whose shell is empty, and in LiCoO₂, whose cobalt has no moment, it is 6.5 eV where HSE06 gives 4.2.", "The study in r²SCAN has these doubts. Whether a charge more negative than +2 is stable isn't known, since that turns on an energy that this method can't give. The hybrid started only from what was supplied, and from that study's structures, so a level beside a charge of +1 and 0 isn't settled here either.", "At each structure's end our DFT code searched for a lower electronic state, with the net spin free. The atoms were held in that search, so it can miss a state that is lower only once they have moved. For the states that count it found none more than 0.03 eV lower.", "Last, this hybrid relaxed the defect straight from each supplied structure. At +6, +5 and +4 that gave the state that counts, whose gain on relaxing is from there.", "With r²SCAN, VASP also relaxed the states that are stable or nearly so in a larger supercell, of 144 atoms whose images lie 12.2 Å apart, and corrected them likewise. That changed their energies by +0.45 eV at +6, +0.12 eV at +5, −0.02 eV at +4, +0.05 eV at +3 and −0.02 eV at +2. DD-RSH-CAM wasn't run in that cell, and its energies at those charges are given the same changes. A still larger cell might move a level by up to as much again, either way. Any other charge takes the change of the nearest one that was repeated.", "As the Fermi level rises through the gap, the defect's charge seems to go from +6 to +5, then +4, then +2, then +1, then 0. (+6/+5) lies 2.56 eV above the valence-band top and 2.10 eV below the conduction-band bottom. (+5/+4) lies 3.57 eV above the valence-band top and 1.09 eV below the conduction-band bottom. (+4/+2) lies 3.79 eV above the valence-band top and 0.87 eV below the conduction-band bottom. It takes more than one electron at once (negative U), and there the charge +3 lies 0.11 eV higher. (+2/+1) isn't settled: at a charge of +1, a further electron may well be held like the one before it, but this method can't show by how much. (+1/0) isn't settled: at a charge of +1, a further electron may well be held like the one before it, but this method can't show by how much. It isn't known whether the defect can turn negative.", "Counting from the valence-band top, the study from r²SCAN's energies, in HSE06's gap of 3.6 eV, has (+6/+5) at 2.38 eV; (+5/+4) at 2.66 eV; (+4/+2) at 3.23 eV; (+2/+1) not settled; (+1/0) not settled. That puts (+6/+5) 1.25 eV, (+5/+4) 0.98 eV and (+4/+2) 0.40 eV below HSE06's conduction-band bottom. Not all of that study's levels are settled.", "At a charge of +4, it has 6 O at 1.85 to 2.19 Å, and one Ti atom has moved 2.5 Å away from it. At a charge of +5, with one unpaired electron and 74% of the atoms' spin on one Mo, it has 6 O at 1.83 to 2.18 Å, and one Ti atom has moved 2.7 Å away from it. At a charge of +6, it has 5 O at 1.75 to 2.09 Å, and one Ti atom has moved 2.7 Å away from it. At a charge of +2, with two unpaired electrons and 81% of the atoms' spin on one Mo, it has 6 O at 2.02 to 2.12 Å.", "The defect's own relaxation in DD-RSH-CAM gained 0.18 eV at +6, 0.25 eV at +5, 0.19 eV at +4, 0.09 eV at +3 and 0.06 eV at +2.", "At a charge of +5 the defect can capture a hole from the valence-band top, which frees 2.56 eV. The atoms then rearrange, by 18.2 amu^½ Å in mass-weighted distance, and give 1.15 eV to phonons, so the emission peaks at 1.42 eV. That relaxation includes its change of −0.29 eV from the first supercell to the larger one in r²SCAN, since that cell changed the two charges' energies unequally. Of the first supercell's 1.44 eV, 0.53 eV is the correction for the cell's size, mostly for the ions' polarisation beyond it. The motion and its forces are only those within the cell. An atom moves by 1.5 Å or more, even to the nearest copy of the final structure. Any error in DD-RSH-CAM's gap passes into these energies. So this capture's relaxation may include a step from one well to another, which one pair of parabolas doesn't describe, and no phonon energy, Huang–Rhys factor, barrier or width is given. This isn't the light of a transition within Mo's own d or f shells, which wasn't calculated. This hybrid's light, as it's calculated here, wasn't checked against measurement.", "Where Mo has a partly filled d or f shell, its levels are less sure, since its starting structures and spins come mostly from semilocal functionals, and a hybrid too can misplace such a shell. At a charge of +6 the correction for the cell's size is 0.9 eV. It takes the charge as a point, and hasn't been tested here at so high a charge, so what rests on that state is less sure than usual."]}, "run_times": ["HSE06 single point, with a search for lower states, in our DFT code (72 atoms): 349 s on 8 vCPUs (AMD EPYC).", "HSE06 relaxation, with a search for lower states, in our DFT code, 9 runs (72 to 73 atoms): 170 to 1,634 s each on 8 vCPUs (AMD EPYC, Intel Xeon).", "HSE06 band edges of the host in our DFT code (6 atoms): 8 s on 16 vCPUs (AMD EPYC).", "HSE06 relaxation of the host's own cell in our DFT code (6 atoms): 70 s on 8 vCPUs (Intel Xeon).", "HSE06 band edges of the host in our DFT code (6 atoms): 18 s on 8 vCPUs (AMD EPYC).", "DD-RSH-CAM single point, with a search for lower states, in our DFT code (72 atoms): 396 s on 8 vCPUs (AMD EPYC).", "DD-RSH-CAM relaxation, with a search for lower states, in our DFT code, 8 runs (72 to 73 atoms): 197 to 3,357 s each on 8 vCPUs (AMD EPYC, Intel Xeon).", "DD-RSH-CAM band edges of the host in our DFT code (6 atoms): 13 s on 16 vCPUs (AMD EPYC).", "DD-RSH-CAM relaxation of the host's own cell in our DFT code (6 atoms): 35 s on 8 vCPUs (AMD EPYC).", "DD-RSH-CAM band edges of the host in our DFT code (6 atoms): 32 s on 8 vCPUs (AMD EPYC).", "HSE06 relaxation, with a search for lower states, in our DFT code, 4 runs (73 atoms): 17 to 25 s each on one H100.", "HSE06 single point, with a search for lower states, in our DFT code (73 atoms): 10 s on one H100.", "DD-RSH-CAM relaxation, with a search for lower states, in our DFT code, 4 runs (73 atoms): 24 to 45 s each on one H100.", "DD-RSH-CAM single point, with a search for lower states, in our DFT code (73 atoms): 13 s on one H100.", "HSE06 single point of a reference in our DFT code (1 atoms): 21 s on 8 vCPUs (AMD EPYC).", "r²SCAN single point, with a search for lower states, in our DFT code, 5 runs (72 to 73 atoms): 30 to 220 s each on 8 vCPUs (AMD EPYC, AMD EPYC 9755).", "r²SCAN single point of a reference in our DFT code (1 atoms): 4 s on 8 vCPUs (AMD EPYC).", "G₀W₀ of the host in our DFT code (6 atoms): 8 s on 16 vCPUs (AMD EPYC).", "G₀W₀ of a doped supercell in our DFT code, 3 runs (73 atoms): 57 to 128 s each on 16 vCPUs (AMD EPYC 9755, Intel Xeon, Intel Xeon 6975P-C)."]}